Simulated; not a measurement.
{"material": "amorphous La₆₈Zr₃₂ oxide", "family": "amorphous high-κ oxides", "design": {"base": "La", "second": "Zr", "second_percent": 32, "third": null, "third_percent": 0, "fourth": null, "fourth_percent": 0, "nitrogen": 0}, "nominal_atomic_percent": {"La": 25.56, "O": 62.41, "Zr": 12.03}, "method": "The learned potential PET-MAD-S 1.6 cooled 6 melts of about 100 atoms (starting temperature 4000 to 4400 K) at 88 to 97 K/ps, with its pressure corrected to DFT's, to 45% of their starting temperature, and then to 300 K in a few ps. r²SCAN+rVV10 then relaxed each glass's atoms and volume at 0 K. Springs kept the hot anions from pairing. So fast a quench leaves more disorder than a real glass has, and the composition may really crystallise or unmix. VASP then calculated the cells in r²SCAN+rVV10 at one k-point, without spin. A cell counts as relaxed if no force is over 0.15 eV/Å. A learned potential proposes how the ions follow a strain or a field, and directions in which it slides are pinned. That can leave one cell's modulus a fifth too high. The moduli are Voigt's averages, an upper bound. Neighbours are counted within 1.32 times the cation's usual distance to its three nearest anions, and their means are over the cations. The mean bond length averages each kind of bond's median. The formation energy is from the elements' crystals and molecules, whose runs had their own cutoff and k-meshes, with no correction. The electrons' responses are plain r²SCAN's. The spectrum is of independent electrons on a finer mesh, with the empty bands raised by HSE06's shift. Tauc's line is fitted where α is 30,000 to 200,000 per cm, and no gap is given where it ends well below the cells' lowest transitions. The index is at 633 nm, from ε∞ in a finite field, with that spectrum's dispersion.", "check_against_measurements": {"summary": "Against measurements on dense films and bulk glasses of oxides and oxynitrides, this method's mean error, and its root-mean-square error in a change, were: density 1% low and 5% (45 cases); Young's modulus 18% low and 21% (29 cases); index 1% high and 3% (34 cases); dielectric constant κ 3% low and 37% (76 cases); Tauc gap 13% low and 23% (31 cases, and 1 with no value). Over amorphous materials of all sorts, they were 1% high and 2% for 50 bond lengths, and 1% high and 13% for 53 coordination numbers. No formation energy or thermal conductivity was compared.", "properties": {"density": {"bar": "met", "least_change_taken_as_resolved": "12%"}, "Young's modulus": {"bar": "missed, with an error in a change of 21% (23% among films), against a bar of 11% and 64% for predicting no change", "least_change_taken_as_resolved": "26%"}, "refractive index": {"bar": "missed, with an error in a change of 4.1% among films, against a bar of 3.5% and 19% for predicting no change", "least_change_taken_as_resolved": "7%"}, "dielectric constant κ": {"bar": "missed, with an error in a change of 37% (45% among films), against a bar of 15% and 90% for predicting no change", "least_change_taken_as_resolved": "57%"}, "Tauc gap": {"bar": "missed, with an error in a change of 23%, against a bar of 9% and 39% for predicting no change", "least_change_taken_as_resolved": "26%"}, "mean bond length": {"bar": "missed, with an error in a change of 2.7% among films, against a bar of 2% and 22% for predicting no change", "least_change_taken_as_resolved": "4%"}, "mean coordination number": {"bar": "missed, with an error in a change of 13% (15% among films), against a bar of 10% and 69% for predicting no change", "least_change_taken_as_resolved": "17%"}}}, "known_limit": "In the comparison with measurements, five of nine films with much La or Zr had a calculated κ of 1.6 to 1.8 times the measured one, though two of LaLuO₃ had a third too little. So a rise in κ that comes from adding either may not be real.", "density_g_per_cm3": {"mean": 5.888, "standard_error": 0.044, "cells": 6}, "youngs_modulus_gpa": {"mean": 89.277, "standard_error": 4.912, "cells": 6}, "refractive_index": {"mean": 2.09, "standard_error": 0.005, "cells": 4}, "static_dielectric_constant": {"mean": 24.466, "standard_error": 0.844, "cells": 4}, "tauc_gap_ev": {"mean": 5.106, "standard_error": 0.052, "cells": 4}, "mean_coordination": {"mean": 6.412, "standard_error": 0.04, "cells": 6}, "mean_bond_length_angstrom": {"mean": 2.364, "standard_error": 0.004, "cells": 6}, "formation_energy_ev_per_atom": {"mean": -3.696, "standard_error": 0.006, "cells": 6}, "reuss_lower_bound_on_youngs_modulus_gpa": 80.748, "neighbours": {"La": {"O": {"number": 6.695, "median_distance_angstrom": 2.472}}, "O": {"La": {"number": 2.749, "median_distance_angstrom": 2.472}, "Zr": {"number": 1.115, "median_distance_angstrom": 2.097}}, "Zr": {"O": {"number": 5.806, "median_distance_angstrom": 2.097}}}, "spectrum": {"note": "Near and below the gap it includes the defect states that so fast a quench leaves.", "photon_energy_ev": [4.1, 4.6, 5.1, 5.6, 6.1, 6.6, 7.1, 7.6, 8.1], "epsilon_2": [0.0, 0.0, 0.025, 0.432, 1.621, 3.439, 5.052, 5.429, 4.981]}, "notes_on_the_results": {"remarks": ["HSE06's highest filled and lowest empty levels at Γ, which may be a defect's, lie 4.93, 4.94, 4.98, 4.75 eV apart in the cells. It puts the six levels on each side of the gap 1.10 eV further apart, on average, than r²SCAN does.", "Tauc's line is fitted to the cells' mean r²SCAN spectrum of independent electrons, raised by that much, where α is 30,000 to 200,000 cm⁻¹. α first reaches 10,000 cm⁻¹ at 5.30 eV and 100,000 cm⁻¹ at 5.90 eV.", "The cells' own indices are 2.094, 2.089, 2.075, 2.101, and those cells' mean density is 5.945 g/cm³."]}, "run_times": ["melt and quench on the learned potential PET-MAD-S 1.6 (with VASP's single points, to correct its pressure), 6 runs (96 to 101 atoms): 7,356 to 13,930 s each on 4 vCPUs (AMD EPYC).", "r²SCAN+rVV10 relaxation in VASP, 6 runs (96 to 101 atoms): 693 to 10,953 s each on 16 vCPUs (AMD EPYC, Intel Xeon).", "r²SCAN response to a field in VASP, 4 runs (96 to 101 atoms): 2,155 to 4,112 s each on 16 vCPUs (AMD EPYC, Intel Xeon).", "r²SCAN+rVV10 force constants in VASP, 4 runs (96 to 101 atoms): 1,029 to 2,439 s each on 16 vCPUs (AMD EPYC).", "r²SCAN+rVV10 elastic constants in VASP, 6 runs (96 to 101 atoms): 1,828 to 4,863 s each on 16 vCPUs (AMD EPYC, Intel Xeon).", "HSE06 levels in VASP, 4 runs (96 to 101 atoms): 378 to 626 s each on 16 vCPUs (AMD EPYC, Intel Xeon).", "r²SCAN optical spectrum in VASP, 4 runs (96 to 101 atoms): 1,249 to 2,004 s each on 16 vCPUs (AMD EPYC, Intel Xeon).", "r²SCAN response to a field in VASP (again, by damped steps, as the Born charges had missed their sum rule) (101 atoms): 2,587 s on 16 vCPUs (Intel Xeon)."]}